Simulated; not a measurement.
{"formula": "BaCa2Bi2O7", "space_group": "I4/mmm", "property": "band gap", "method": {"name": "HSE06, without phonons or spin–orbit coupling, but for the values that name the coupling", "program": "dft", "known_error": "In our tests HSE06 closed several narrow gaps, of up to 0.3 eV, and an optical one of 0.75 eV. A zero can also be false where the real crystal has a lower symmetry."}, "notes": ["The calculation keeps the crystal's symmetry, so it could miss a gap that needs orbitals or charges to order, or atoms to pair."], "caution": "The crystal's structure or ground state is in some doubt; see the notes after the results.", "structure": {"cell": {"a": 4.508, "c": 18.85}, "sites": [["Ba", "2a", 0, 0, 0], ["Ca", "4d", 0, 0.5, 0.25], ["Bi", "4e", 0, 0, 0.3867], ["O", "2b", 0, 0, 0.5], ["O", "4e", 0, 0, 0.2686], ["O", "8g", 0, 0.5, 0.1162]], "relaxed_in": "r²SCAN", "starting_structure": "a calculated one from the Alexandria database"}, "values": {"band_gap_eV": 0.0, "band_gap_with_spin_orbit_eV": 0.0}, "ground_state": {"method": "r²SCAN", "program": "dft", "energy_above_hull_meV_per_atom": 102, "band_gap_eV": 0.0, "band_gap_with_spin_orbit_eV": 0.0, "magnetic_order": "none"}, "notes_on_the_results": {"notes": ["When HSE06 is made self-consistent with spin–orbit coupling, there is still no gap.", "The remaining notes are on the crystal's structure and ground state.", "The crystal's relaxation began in space group Imm2 with 12 atoms in the primitive cell, and ended within 0.03 Å of the higher symmetry of space group I4/mmm.", "By the formula's charges, its Bi has a partly filled s shell, so in the real crystal those ions may split into two valences and open a gap. In our tests BaBiO₃, SrBiO₃ and BiO₂ were metals with one Bi site, but had gaps in lower forms with two."]}, "run_times": {"this_property": ["HSE06 single point with band energies (12 atoms, 72 k-points, bands at 2 k-points): 29 s on 16 vCPUs (AMD EPYC).", "r²SCAN+SOC single point with band energies (12 atoms, 144 k-points, with a search for the band edges over many further k-points): 28 s on 16 vCPUs (AMD EPYC).", "HSE06+SOC single point with band energies (12 atoms, 72 k-points, bands at 4 k-points): 4.0 min on 16 vCPUs (AMD EPYC).", "Together these used 80 vCPU-minutes."]}}